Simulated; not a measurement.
{"formula": "C14H34N4O4", "space_group": "P-1", "property": "refractive index and optical absorption", "method": {"name": "r²SCAN+rVV10 by independent particles, moved to HSE06's gap, without excitons, local fields, phonons or spin–orbit coupling", "program": "dft", "known_error": "In our tests on three crystals of molecules or rare-gas atoms the refractive index was 6 to 9% too high, partly because their relaxed cells are denser than the measured ones."}, "notes": ["The onsets rest on HSE06's gap, which is too narrow in such crystals, and leave out excitons, which lower a real edge and so take back much of that error, or reverse it. In our two tests, that gap lay 0.3 and 0.4 eV above the measured edge of absorption.", "Coordinates of k are in the reciprocal axes of the conventional cell.", "The remaining notes are on the crystal's structure and ground state.", "In a crystal of molecules, the gap in r²SCAN+rVV10 was typically 35 to 45% narrower than by G₀W₀ in our tests."], "values": {"refractive_index_at_long_wavelengths": 1.59, "electronic_permittivity": 2.51, "refractive_index_at_589_nm": 1.6, "refractive_index_at_589_nm_by_polarisation": {"at 41° from c": 1.55, "at 27° from a": 1.62, "at 55° from b": 1.63}, "birefringence_at_long_wavelengths": 0.07, "birefringence_at_589_nm": 0.074, "abbe_number": 64, "onset_of_direct_absorption_at_1_per_μm_eV": 7.16, "onset_above_band_gap_eV": 0.04, "onset_of_direct_absorption_at_10_per_μm_eV": 7.2, "direct_absorption_at_589_nm_per_μm": 0, "efficiency_of_an_ideal_solar_cell_0.5_μm_thick_by_direct_absorption_percent": 0.0}, "structure": {"cell": {"a": 5.107, "b": 7.276, "c": 11.873, "alpha": 86.36, "beta": 80.02, "gamma": 76.03}, "sites": [["C", "2i", 0.0243, 0.3595, 0.1373], ["C", "2i", 0.0624, 0.9135, 0.9631], ["C", "2i", 0.1124, 0.631, 0.2375], ["C", "2i", 0.1487, 0.1859, 0.064], ["C", "2i", 0.2367, 0.4595, 0.1624], ["C", "2i", 0.3273, 0.7255, 0.2645], ["C", "2i", 0.4194, 0.7643, 0.5782], ["H", "2i", -0.0001, 0.5872, 0.3178], ["H", "2i", 0.0364, 0.2654, 0.8047], ["H", "2i", 0.0873, 0.6829, 0.7818], ["H", "2i", 0.1276, 0.5409, 0.9056], ["H", "2i", 0.1783, 0.9549, 0.8827], ["H", "2i", 0.2127, 0.8129, 1.0062], ["H", "2i", 0.1916, 0.8206, 0.419], ["H", "2i", 0.1672, 0.9962, 0.6541], ["H", "2i", 0.1605, 0.2857, 0.431], ["H", "2i", 0.2653, 0.2273, 0.9838], ["H", "2i", 0.2984, 0.0861, 0.1078], ["H", "2i", 0.2844, 0.4545, 0.4921], ["H", "2i", 0.3482, 0.5033, 0.0816], ["H", "2i", 0.3896, 0.3589, 0.2041], ["H", "2i", 0.4267, 0.7856, 0.1866], ["H", "2i", 0.4862, 0.6216, 0.3011], ["H", "2i", 0.5173, 0.9832, 0.6507], ["O", "2i", 0.2116, 0.8788, 0.3418], ["O", "2i", 0.2274, 0.7037, 0.5497], ["N", "2i", 0.3193, 0.3277, 0.4537], ["N", "2i", 0.3651, 0.921, 0.6399]], "relaxed_in": "r²SCAN+rVV10", "starting_structure": "a measured one from the Crystallography Open Database"}, "ground_state": {"method": "r²SCAN+rVV10", "program": "dft", "energy_above_hull_meV_per_atom": 57, "magnetic_order": "none"}, "notes_on_the_results": {"notes": ["Every transition is moved up by 1.11 eV, which makes the least direct gap 7.16 eV, as in HSE06. The band gap in HSE06 is 7.12 eV, and without phonons nothing is absorbed between the two.", "The transition across r²SCAN+rVV10's least direct gap, at a point near k = (0, 0.23, −0.25), is weak: its Kane energy 2|p|²/m is 0.84 eV, as a mean over polarisations. The first transition at that point whose mean Kane energy is 1 eV or more lies 0.23 eV higher. But absorption is strong just above that gap, so the transition across the least direct gap doesn't describe the edge.", "Some polarisation reaches 1 per μm at 7.16 eV, and at 7.59 eV all of them do, a spread of 0.43 eV. The first polarisation lies at 51° from b and the last at 39° from c, 81° apart.", "Up to 14 eV, the mean ε₂, smoothed by 0.1 eV, has a peak of 1.5 at 7.9 eV.", "The remaining notes are on the crystal's structure and ground state.", "Its volume ends 9% smaller than in the measured structure from which it began. The calculation leaves out thermal and zero-point expansion."]}, "run_times": {"this_property": ["HSE06 single point with band energies (56 atoms, 16 k-points, bands at 7 k-points): 21 s on 16 vCPUs (AMD EPYC).", "r²SCAN+rVV10 single point with independent-particle optics (56 atoms, 40 k-points, 190 bands, k·p interpolation between the k-points): 92 s on 16 vCPUs (Intel Xeon).", "r²SCAN+rVV10 single point with independent-particle optics (56 atoms, 40 k-points, 1 k-point for the optics, 88 empty bands): 22 s on 16 vCPUs (AMD EPYC).", "Together these used 36 vCPU-minutes."]}}